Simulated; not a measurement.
{"material": "YScO₃/LaAl₀.₇₅Sc₀.₂₅O₃ on YScO₃(001)", "family": "junctions of perovskite oxides", "design": {"substrate": "YScO3", "face": "001", "first": "YScO3", "second": "LaAl0.75Sc0.25O3"}, "junction": "YScO₃/LaAl₀.₇₅Sc₀.₂₅O₃ on YScO₃(001)", "structure": "perovskite", "substrate": "YScO₃", "face": "(001)", "method": {"program": "dft", "version": "0.2.0 for most permittivities and relaxations of superlattices", "settings": "PAW at 520 eV. Each layer is relaxed in r²SCAN as a strained bulk crystal. Its band edges are those of a dielectric-dependent hybrid, which is PBE0 with its share of exact exchange set once to the inverse of the layer's electronic permittivity in r²SCAN. r²SCAN adds the shifts from a finer k-mesh and from spin–orbit coupling. The potentials at the atoms of an r²SCAN superlattice line up the two layers, whose middles are held while the interfaces relax, and the barriers are the mean of its two interfaces'."}, "check_against_measurements": {"summary": "The barrier for holes was compared with five measured junctions (Schafranek et al., 2011; Treske et al., 2015; Baniecki et al., 2017; Kim et al., 2019; Hoffmann et al., 2026), which are too few for a verdict. Two of the five are photoemission values that their authors think 0.3 and 0.4 eV too small, and two more junctions were left out since laboratories disagree. Its mean error was 0.58 eV in a value, more than the measured values' mean size of 0.34 eV, and 0.43 eV in a change between two junctions, which beats predicting no change (0.73 eV) only through one of the five. Two barriers calculated as 1.1 eV were measured as 0.16 and 0.30 eV, and one calculated as −0.54 eV as 0.15 eV. HSE06, which hadn't been chosen beforehand, did better on the same five, with 0.37 eV in a value and 0.16 eV in a change. The barrier for electrons did worse than predicting no change, with a mean error of 1.2 eV on six junctions, whose values were derived from valence offsets and gaps, or from tunnelling fits that their authors call underestimates (Kim et al., 2017 and 2019; Cho et al., 2021). Alloys and the gaps are unchecked.", "properties": {"barrier for holes": {"bar": "missed, with too few cases, an error in a change of 0.43 eV, against a bar of 0.35 and 0.73 for predicting no change, and an error in a value of 0.58 eV, against a bar of 0.17", "least_change_taken_as_resolved": "0.75 eV"}}, "failed": {"barrier for electrons": "an error in a change of 0.83 eV, against a bar of 0.13 and 0.27 for predicting no change"}}, "warnings": "An alloy is one small ordered cell, the interfaces are undoped, and the atoms don't vibrate. Whether a layer could be grown, or would relax its strain, separate or take another structure, is untested. Each bulk layer keeps a centre of inversion, so a ferroelectric is calculated unpolarised. The superlattice's free planes can polarise. In five junctions with a titanate, barring their moves in the plane changed the r²SCAN line-up by up to 0.05 eV. Relaxed in the DFT code's r²SCAN, eleven alloys' lattice constants lay from 0.1% below to 0.8% above the interpolated ones, so an alloy's strains can be out by that much. Two B cations in equal amounts are in rock-salt order, whose gap may be far from a random alloy's. The layers share an AO plane at one interface and a BO₂ plane at the other, and the barriers are the mean of the two. Those planes leave no charge even where the cations' valences differ, so any electron gas is left out.", "definitions": "The barrier for electrons is the second layer's conduction edge less the first's, and that for holes is the first's valence edge less the second's. Of the four methods, the last is the result, and the only one that the check against measurements speaks of. The substrate only sets the lattice in the plane. Strain is positive under tension, against a lattice that in an alloy is interpolated linearly between calculated ones.", "barriers_from_the_first_layer_into_the_second_eV": {"r²SCAN": {"electrons": -0.384, "holes": -0.044}, "HSE06": {"electrons": -0.659, "holes": -0.003}, "dielectric-dependent hybrid": {"electrons": -0.66, "holes": -0.037}, "that hybrid with spin–orbit coupling": {"electrons": -0.654, "holes": -0.035}}, "calculated_alignment": "between straddling and staggered, as one barrier is under 0.1 eV", "layers": [{"material": "YScO₃", "is_an_ordered_model_of_an_alloy": false, "strains_along_the_cell_vectors_in_the_plane_percent": [0.0, 0.0], "principal_strains_in_the_plane_percent": [0.0, 0.0], "strain_along_the_growth_percent": 0.3, "mean_bonds_A": {"Sc–O": 2.1}, "mean_B_O_B_angles_degrees": {"in the plane": 141.5, "across the plane": 136.8}, "electronic_permittivity_r2scan": 4.35, "share_of_exact_exchange": 0.23, "orbitals_of_the_edges_r2scan": {"valence": {"O 2p": 0.987, "Y 4d": 0.008}, "conduction": {"O 2p": 0.058, "Sc 3d": 0.831, "Y 4d": 0.11}}, "gap_eV": {"r²SCAN": 4.918, "HSE06": 6.171, "dielectric-dependent hybrid": 6.722, "that hybrid with spin–orbit coupling": 6.718}, "structure_before_relaxing_A": {"symbols": ["O", "O", "O", "O", "O", "O", "O", "O", "O", "O", "O", "O", "Sc", "Sc", "Sc", "Sc", "Y", "Y", "Y", "Y"], "cell": [[5.574, 0.0, 0.0], [0.0, 5.574, 0.0], [0.0, 0.0, 7.883]], "positions": [[1.25415, 1.53285, -0.197071], [4.04115, 1.25415, 0.197071], [1.53285, 4.31985, -0.197071], [4.31985, 4.04115, 0.197071], [0.278706, 0.0, 1.97075], [2.508294, 2.787, 1.97075], [1.25415, 1.53285, 4.138571], [4.04115, 1.25415, 3.744429], [1.53285, 4.31985, 4.138571], [4.31985, 4.04115, 3.744429], [-0.278706, 0.0, 5.91225], [3.065706, 2.787, 5.91225], [0.0, 0.0, 0.0], [2.787, 2.787, 0.0], [0.0, 0.0, 3.9415], [2.787, 2.787, 3.9415], [2.787, 0.0, 1.97075], [0.0, 2.787, 1.97075], [2.787, 0.0, 5.91225], [0.0, 2.787, 5.91225]]}, "structure_after_relaxing_A": {"symbols": ["O", "O", "O", "O", "O", "O", "O", "O", "O", "O", "O", "O", "Sc", "Sc", "Sc", "Sc", "Y", "Y", "Y", "Y"], "cell": [[5.574, 0.0, 0.0], [0.0, 5.574, 0.0], [0.0, 0.0, 7.906434]], "positions": [[1.086881, 1.703846, 7.373355], [3.873881, 1.083154, 0.53308], [1.700119, 4.490846, 7.373355], [4.487119, 3.870154, 0.53308], [0.717522, 0.310074, 1.976609], [2.069478, 3.097074, 1.976609], [1.086881, 1.703846, 4.486297], [3.873881, 1.083154, 3.420137], [1.700119, 4.490846, 4.486297], [4.487119, 3.870154, 3.420137], [4.856478, -0.310074, 5.929826], [3.504522, 2.476926, 5.929826], [0.0, 0.0, 0.0], [2.787, 2.787, 0.0], [-0.0, 0.0, 3.953217], [2.787, 2.787, 3.953217], [2.878202, -0.311174, 1.976609], [-0.091202, 2.475826, 1.976609], [2.695798, 0.311174, 5.929826], [0.091202, 3.098174, 5.929826]]}}, {"material": "LaAl₀.₇₅Sc₀.₂₅O₃", "is_an_ordered_model_of_an_alloy": true, "strains_along_the_cell_vectors_in_the_plane_percent": [2.18, 2.18], "principal_strains_in_the_plane_percent": [2.18, 2.18], "strain_along_the_growth_percent": -1.35, "mean_bonds_A": {"Al–O": 1.94, "Sc–O": 2.072}, "mean_B_O_B_angles_degrees": {"in the plane": 162.9, "across the plane": 161.0}, "electronic_permittivity_r2scan": 4.47, "share_of_exact_exchange": 0.224, "orbitals_of_the_edges_r2scan": {"valence": {"O 2p": 0.934, "La 5p": 0.009, "La 5d": 0.041, "La 4f": 0.011}, "conduction": {"O 2s": 0.037, "O 2p": 0.055, "Sc 3d": 0.005, "La 5d": 0.683, "La 4f": 0.218}}, "gap_eV": {"r²SCAN": 4.49, "HSE06": 5.51, "dielectric-dependent hybrid": 6.026, "that hybrid with spin–orbit coupling": 6.029}, "structure_before_relaxing_A": {"symbols": ["O", "O", "O", "O", "O", "O", "O", "O", "O", "O", "O", "O", "Al", "Al", "Al", "Sc", "La", "La", "La", "La"], "cell": [[5.574, 0.0, 0.0], [0.0, 5.574, 0.0], [0.0, 0.0, 7.615749]], "positions": [[1.25415, 1.53285, -0.190382], [4.04115, 1.25415, 0.190382], [1.53285, 4.31985, -0.190382], [4.31985, 4.04115, 0.190382], [0.278717, 0.0, 1.903937], [2.508283, 2.787, 1.903937], [1.25415, 1.53285, 3.998257], [4.04115, 1.25415, 3.617492], [1.53285, 4.31985, 3.998257], [4.31985, 4.04115, 3.617492], [-0.278717, 0.0, 5.711812], [3.065717, 2.787, 5.711812], [0.0, 0.0, 0.0], [2.787, 2.787, 0.0], [0.0, 0.0, 3.807874], [2.787, 2.787, 3.807874], [2.787, 0.0, 1.903937], [0.0, 2.787, 1.903937], [2.787, 0.0, 5.711812], [0.0, 2.787, 5.711812]]}, "structure_after_relaxing_A": {"symbols": ["O", "O", "O", "O", "O", "O", "O", "O", "O", "O", "O", "O", "Al", "Al", "Al", "Sc", "La", "La", "La", "La"], "cell": [[5.574, 0.0, 0.0], [0.0, 5.574, 0.0], [0.011923, 0.048842, 7.611132]], "positions": [[1.438324, 1.397703, 7.376216], [4.225642, 1.424439, 0.198671], [1.360281, 4.198403, 7.412461], [4.147599, 4.225139, 0.234916], [0.320287, 0.067811, 1.875959], [2.477497, 2.783384, 1.797122], [1.121569, 1.574661, 4.024789], [4.037194, 1.142309, 3.602583], [1.548729, 4.480533, 4.008549], [4.464354, 4.048181, 3.586343], [5.265636, -0.01897, 5.735173], [3.108426, 2.839458, 5.81401], [0.0, 0.0, 0.0], [2.787, 2.787, 0.0], [0.005961, 0.024421, 3.805566], [2.792961, 2.811421, 3.805566], [2.783465, -0.022476, 1.854727], [0.007581, 2.734877, 1.855222], [2.802458, 0.071318, 5.756406], [0.004342, 2.887965, 5.75591]]}}], "superlattice": {"thicknesses_A": {"LaAl₀.₇₅Sc₀.₂₅O₃": 20.9, "YScO₃": 25.7}, "atoms_held": [1, 3, 6, 8, 11, 14, 17, 20, 23, 26, 29, 31, 34, 36, 39, 42, 45, 48, 51, 53, 56, 59, 63, 66, 70, 73, 76, 79, 82, 85, 89, 92, 95, 98, 102, 105, 108, 111, 115, 118], "structure_before_relaxing_A": {"symbols": ["O", "O", "O", "O", "O", "O", "O", "O", "O", "O", "O", "O", "O", "O", "O", "O", "O", "O", "O", "O", "O", "O", "O", "O", "O", "O", "O", "O", "O", "O", "O", "O", "O", "Al", "Al", "Al", "Al", "Al", "Al", "Al", "Al", "Sc", "Sc", "Sc", "La", "La", "La", "La", "La", "La", "La", "La", "La", "La", "La", "O", "O", "O", "O", "O", "O", "O", "O", "O", "O", "O", "O", "O", "O", "O", "O", "O", "O", "O", "O", "O", "O", "O", "O", "O", "O", "O", "O", "O", "O", "O", "O", "O", "O", "O", "O", "O", "O", "O", "Sc", "Sc", "Sc", "Sc", "Sc", "Sc", "Sc", "Sc", "Sc", "Sc", "Sc", "Sc", "Sc", "Y", "Y", "Y", "Y", "Y", "Y", "Y", "Y", "Y", "Y", "Y", "Y", "Y"], "cell": [[5.574, 0.0, 0.0], [0.0, 5.574, 0.0], [0.032788, 0.134316, 46.626524]], "positions": [[1.459189, 1.483177, 46.391607], [1.438324, 1.397703, 7.376216], [1.450247, 1.446545, 14.987348], [4.237565, 1.473281, 7.809803], [4.249488, 1.522123, 15.420935], [1.381146, 4.283877, 46.427852], [1.360281, 4.198403, 7.412461], [1.372204, 4.247245, 15.023593], [4.159522, 4.273981, 7.846048], [4.171445, 4.322823, 15.45718], [0.320287, 0.067811, 1.875959], [0.33221, 0.116653, 9.487091], [0.344133, 0.165495, 17.098223], [2.477497, 2.783384, 1.797122], [2.48942, 2.832226, 9.408254], [2.501343, 2.881068, 17.019386], [1.121569, 1.574661, 4.024789], [1.133492, 1.623503, 11.635921], [1.145415, 1.672345, 19.247053], [4.037194, 1.142309, 3.602583], [4.049117, 1.191151, 11.213715], [4.06104, 1.239993, 18.824847], [1.548729, 4.480533, 4.008549], [1.560652, 4.529375, 11.619681], [1.572575, 4.578217, 19.230813], [4.464354, 4.048181, 3.586343], [4.476277, 4.097023, 11.197475], [4.4882, 4.145865, 18.808607], [5.265636, 5.55503, 5.735173], [5.277559, 5.603872, 13.346305], [3.108426, 2.839458, 5.81401], [3.120349, 2.8883, 13.425142], [3.132272, 2.937142, 21.036274], [0.0, 0.0, -0.0], [0.011923, 0.048842, 7.611132], [0.023846, 0.097684, 15.222264], [2.798923, 2.835842, 7.611132], [2.810846, 2.884684, 15.222264], [0.005961, 0.024421, 3.805566], [0.017884, 0.073263, 11.416698], [0.029807, 0.122105, 19.02783], [2.792961, 2.811421, 3.805566], [2.804884, 2.860263, 11.416698], [2.816807, 2.909105, 19.02783], [2.783465, 5.551524, 1.854727], [2.795388, 5.600366, 9.465859], [2.807311, 0.075208, 17.076991], [0.007581, 2.734877, 1.855222], [0.019504, 2.783719, 9.466354], [0.031427, 2.832561, 17.077486], [2.802458, 0.071318, 5.756406], [2.814381, 0.12016, 13.367538], [0.004342, 2.887965, 5.75591], [0.016265, 2.936807, 13.367042], [0.028188, 2.985649, 20.978174], [1.119669, 1.838162, 22.374142], [1.119669, 1.838162, 30.280576], [1.119669, 1.838162, 38.18701], [3.906669, 1.217469, 23.440301], [3.906669, 1.217469, 31.346735], [3.906669, 1.217469, 39.253169], [3.873881, 1.083154, 0.53308], [1.732907, 4.625162, 22.374142], [1.732907, 4.625162, 30.280576], [1.732907, 4.625162, 38.18701], [4.519907, 4.00447, 23.440301], [4.519907, 4.00447, 31.346735], [4.519907, 4.00447, 39.253169], [4.487119, 3.870154, 0.53308], [0.75031, 0.444389, 24.88383], [0.75031, 0.444389, 32.790264], [0.75031, 0.444389, 40.696698], [2.102266, 3.23139, 24.88383], [2.102266, 3.23139, 32.790264], [2.102266, 3.23139, 40.696698], [1.119669, 1.838162, 27.393518], [1.119669, 1.838162, 35.299952], [1.119669, 1.838162, 43.206386], [3.906669, 1.217469, 26.327358], [3.906669, 1.21747, 34.233792], [3.906669, 1.21747, 42.140226], [1.732907, 4.625162, 27.393518], [1.732907, 4.625162, 35.299952], [1.732907, 4.625162, 43.206386], [4.519907, 4.00447, 26.327358], [4.519907, 4.00447, 34.233792], [4.519907, 4.00447, 42.140226], [4.889266, 5.398242, 20.930613], [4.889266, 5.398241, 28.837047], [4.889266, 5.398242, 36.743481], [4.889266, 5.398242, 44.649915], [3.53731, 2.611242, 28.837047], [3.53731, 2.611242, 36.743481], [3.53731, 2.611242, 44.649915], [0.032788, 0.134315, 22.907221], [0.032788, 0.134315, 30.813655], [0.032788, 0.134315, 38.720089], [2.819788, 2.921316, 22.907221], [2.819788, 2.921316, 30.813655], [2.819788, 2.921316, 38.720089], [2.787, 2.787, -0.0], [0.032788, 0.134315, 26.860438], [0.032788, 0.134315, 34.766872], [0.032788, 0.134315, 42.673306], [2.819788, 2.921316, 26.860438], [2.819788, 2.921316, 34.766872], [2.819788, 2.921316, 42.673306], [2.91099, 5.397142, 24.88383], [2.91099, 5.397142, 32.790264], [2.91099, 5.397142, 40.696698], [5.515586, 2.610142, 24.88383], [5.515586, 2.610142, 32.790264], [5.515586, 2.610142, 40.696698], [2.728586, 0.445489, 20.930613], [2.728586, 0.44549, 28.837047], [2.728586, 0.445489, 36.743481], [2.728586, 0.445489, 44.649915], [0.12399, 3.23249, 28.837047], [0.12399, 3.23249, 36.743481], [0.12399, 3.23249, 44.649915]]}, "structure_after_relaxing_A": {"symbols": ["O", "O", "O", "O", "O", "O", "O", "O", "O", "O", "O", "O", "O", "O", "O", "O", "O", "O", "O", "O", "O", "O", "O", "O", "O", "O", "O", "O", "O", "O", "O", "O", "O", "Al", "Al", "Al", "Al", "Al", "Al", "Al", "Al", "Sc", "Sc", "Sc", "La", "La", "La", "La", "La", "La", "La", "La", "La", "La", "La", "O", "O", "O", "O", "O", "O", "O", "O", "O", "O", "O", "O", "O", "O", "O", "O", "O", "O", "O", "O", "O", "O", "O", "O", "O", "O", "O", "O", "O", "O", "O", "O", "O", "O", "O", "O", "O", "O", "O", "Sc", "Sc", "Sc", "Sc", "Sc", "Sc", "Sc", "Sc", "Sc", "Sc", "Sc", "Sc", "Sc", "Y", "Y", "Y", "Y", "Y", "Y", "Y", "Y", "Y", "Y", "Y", "Y", "Y"], "cell": [[5.574, 0.0, 0.0], [0.0, 5.574, 0.0], [0.032788, 0.134316, 46.626524]], "positions": [[1.123637, 1.722429, 46.125613], [1.438324, 1.397703, 7.376216], [1.431463, 1.463027, 14.977551], [4.237565, 1.473281, 7.809803], [4.224552, 1.496522, 15.423015], [1.590522, 4.629268, 46.123597], [1.360281, 4.198403, 7.412461], [1.386524, 4.261614, 14.997739], [4.159522, 4.273981, 7.846048], [4.192226, 4.298094, 15.452336], [0.425308, 0.098079, 1.818981], [0.33221, 0.116653, 9.487091], [0.383934, 0.159971, 17.094855], [2.374453, 2.875547, 1.825786], [2.48942, 2.832226, 9.408254], [2.460111, 2.90848, 17.017099], [1.182283, 1.497205, 4.075164], [1.133492, 1.623503, 11.635921], [1.181251, 1.640353, 19.311289], [4.097949, 1.164881, 3.556413], [4.049117, 1.191151, 11.213715], [4.075807, 1.270974, 18.698064], [1.501387, 4.411604, 4.080283], [1.560652, 4.529375, 11.619681], [1.586075, 4.612766, 19.353536], [4.43083, 4.070476, 3.547445], [4.476277, 4.097023, 11.197475], [4.479841, 4.154242, 18.706376], [5.240802, 5.548281, 5.738355], [5.277559, 5.603872, 13.346305], [3.128029, 2.831326, 5.818039], [3.120349, 2.8883, 13.425142], [3.301218, 2.643767, 20.987992], [-0.041755, 0.015566, -0.120219], [0.011923, 0.048842, 7.611132], [0.031455, 0.085602, 15.216676], [2.798923, 2.835842, 7.611132], [2.797504, 2.887087, 15.218754], [0.022862, -0.007665, 3.815186], [0.017884, 0.073263, 11.416698], [-0.009446, 0.140883, 19.012047], [2.790292, 2.782976, 3.818886], [2.804884, 2.860263, 11.416698], [2.834024, 2.946084, 19.020161], [2.816337, 5.435406, 1.87587], [2.795388, 5.600366, 9.465859], [2.814616, 0.069998, 17.062432], [-0.011515, 2.594353, 1.861257], [0.019504, 2.783719, 9.466354], [0.012336, 2.804426, 17.044527], [2.797595, 0.057531, 5.764488], [2.814381, 0.12016, 13.367538], [0.014281, 2.878437, 5.755276], [0.016265, 2.936807, 13.367042], [0.058257, 3.136949, 20.918089], [1.133316, 1.828377, 22.512819], [1.119669, 1.838162, 30.280576], [1.124832, 1.839807, 38.178159], [3.960124, 1.244144, 23.469939], [3.906669, 1.217469, 31.346735], [3.913663, 1.234037, 39.252243], [4.004481, 1.097039, 0.247414], [1.811847, 4.677332, 22.41304], [1.732907, 4.625162, 30.280576], [1.729217, 4.628833, 38.179848], [4.540302, 4.002, 23.419256], [4.519907, 4.00447, 31.346735], [4.512366, 4.020896, 39.259727], [4.499299, 3.98754, 0.229644], [0.763644, 0.431309, 24.919234], [0.75031, 0.444389, 32.790264], [0.761124, 0.464951, 40.692852], [2.094531, 3.251237, 24.920837], [2.102266, 3.23139, 32.790264], [2.088408, 3.250917, 40.678568], [1.121139, 1.838035, 27.403836], [1.119669, 1.838162, 35.299952], [1.105443, 1.875389, 43.202027], [3.909772, 1.225881, 26.338529], [3.906669, 1.21747, 34.233792], [3.913644, 1.23819, 42.122759], [1.722771, 4.619218, 27.42562], [1.732907, 4.625162, 35.299952], [1.749177, 4.653409, 43.205965], [4.509884, 4.015497, 26.319465], [4.519907, 4.00447, 34.233792], [4.515626, 4.034137, 42.148084], [5.005242, 5.590415, 20.897107], [4.883275, 5.396334, 28.845316], [4.889266, 5.398242, 36.743481], [4.968025, 5.478957, 44.670005], [3.541601, 2.613636, 28.844868], [3.53731, 2.611242, 36.743481], [3.508011, 2.641373, 44.561442], [0.074129, 0.12184, 22.941099], [0.032788, 0.134315, 30.813655], [0.037297, 0.143003, 38.720401], [2.795833, 2.913855, 22.987614], [2.819788, 2.921316, 30.813655], [2.817152, 2.929781, 38.712989], [2.825903, 2.827635, -0.158511], [0.034116, 0.131552, 26.876992], [0.032788, 0.134315, 34.766872], [0.046916, 0.160566, 42.673202], [2.820403, 2.931613, 26.880744], [2.819788, 2.921316, 34.766872], [2.795221, 2.933125, 42.629961], [2.927173, 5.412139, 24.884672], [2.91099, 5.397142, 32.790264], [2.921192, 5.412118, 40.691129], [5.514599, 2.593844, 24.897978], [5.515586, 2.610142, 32.790264], [5.501424, 2.623682, 40.7022], [2.757964, 0.40901, 20.872816], [2.728327, 0.448907, 28.84565], [2.728586, 0.445489, 36.743481], [2.742207, 0.447544, 44.657985], [0.129273, 3.23432, 28.846694], [0.12399, 3.23249, 36.743481], [0.097648, 3.260247, 44.668207]]}}, "run_times": ["r²SCAN relaxation of a strained layer in the DFT code, 4 runs (20 atoms): 25 to 81 s each on 16 vCPUs (AMD EPYC, Intel Xeon).", "r²SCAN bands and permittivity of a strained layer in the DFT code, 2 runs (20 atoms): 109 to 118 s each on 16 vCPUs (AMD EPYC, Intel Xeon).", "r²SCAN, HSE06, dielectric-dependent hybrid and spin–orbit levels of a strained layer in the DFT code, 2 runs (20 atoms): 239 to 269 s each on 16 vCPUs (AMD EPYC, Intel Xeon).", "r²SCAN relaxation of the superlattice (120 atoms): 245 s on 16 vCPUs (Intel Xeon)."]}